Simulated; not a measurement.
{"title": "Selective deposition: binding and first reactions of SiMe₃(NHSiMe₃) [hexamethyldisilazane] on bare Cu(111)", "notation": "A star marks what is bound to the surface. Me is methyl, NHSiMe₃ is trimethylsilylamido and hmds is bis(trimethylsilyl)amido.", "series": [{"series": "Selective deposition: SiMe₃(NHSiMe₃) [hexamethyldisilazane] on each surface", "what_changes": "the surface"}, {"series": "Selective deposition: each inhibitor on bare Cu(111)", "what_changes": "the inhibitor"}], "method": {"slab": "The slab was cut from the bulk crystal, with 4 atomic layers. The lowest 2 are held at the bulk's places. For this record DFT relaxed all but the 32 held atoms of the slab's 64 (Cu₆₄), in a periodic cell of 10.07 by 10.07 Å at 120° (0.88 nm²) that is 27.5 Å high.", "dft": "Plane-wave PAW DFT, with a cutoff of 510 eV (around which the plane waves fade out), a 4×4 mesh of k-points shifted from Γ by 0.5 and 0.5 of a step, Gaussian smearing of 0.2 eV and a dipole correction. Each gas is one molecule in a box, at the same cutoff. Structures were converged on r²SCAN+rVV10's own forces, to 0.03 eV/Å unless a doubt says otherwise, by our optimiser, in which a learned potential only chooses the next point. Each energy is then a single point with a search for lower electronic states, magnetic ones included. The values in optB88-vdW, rev-vdW-DF2 and RPBE are such single points on r²SCAN+rVV10's structures, and not those methods' own minima or saddles. RPBE has no dispersion term, so can put a state that dispersion binds, as it does a large adsorbed molecule, far too high.", "search_for_poses": "Poses of the whole molecule were proposed by the learned potential PET-MAD-S 1.6.0 and another learned potential, from 240 starts and by brief heating. DFT relaxed 6 of the lowest. The bound state is the lowest that stayed whole, of those and of the reactions' own starts, and a lower one may exist.", "search_for_reactions": "The sorts of reaction were chosen by rule, from the molecule's groups and the face's sites. Each was searched with the potential PET-MAD (PET-MAD-S 1.6, learned from r²SCAN without spin), with D3(BJ) added, from many docked starts at a few sites of each kind and from the lowest poses, by climbing from half-made bonds and by driving them. DFT followed the likeliest paths of the likeliest sorts, going by their tops and by how firmly their products are held. A product is its own path's, and a lower one may lie at another site. A saddle has a negative curvature in DFT, and was followed down on both sides. No barrier was searched for between the gas, the bound state and a path's own start. A lower path, or another reaction altogether, may exist.", "warnings": "The optimiser's points go through the program's interface for dynamics, which can warn of a trajectory's energy whenever the search jumps to an unrelated structure. A real change of electronic state at a given structure shows against its single point, and is then listed as a doubt.", "states": "All of these are r²SCAN+rVV10's, unless a key names another method. An atom's number is its place in the cell, and a bonded neighbour is any atom within about 1.3 times the sum of the covalent radii, which at a saddle can be a mere contact. Energies count from the surface before the step, with any arriving gas far away. An imaginary wavenumber is from DFT's curvature along a direction that the optimiser's model gave, so its size is a lower limit. Where a molecule has no bound empty level, its LUMO is a state of its box. A d band's centre is taken from 10 eV below the Fermi level to 5 eV above. The dipole is the whole cell's, and is positive where its positive end is on top. Lists of vibrations hold the other atoms still, and so can give a smaller imaginary one. Positions are those of the molecule and the atoms that hold it, with the vacuum along +z."}, "known_errors": ["This method's transition states missed our check against measurements: r²SCAN+rVV10 put 18 of 19, mostly of small molecules on silicon and metals, lower against the gas than experiments do, and was off by 0.38 eV on average (76% of their mean size, or 3.7 decades in a rate at 250 °C), and rev-vdW-DF2 by 0.30 eV (59%). A second check judged r²SCAN+rVV10's mean errors by pass marks that we fixed beforehand. Its measurements are mostly of small molecules, and its desorptions mostly of weakly bound ones, near 200 K. The 55 free-energy barriers to desorption from metals were 22% off, mostly too high, which passes, but is no better than guessing one value for all (rev-vdW-DF2 was 30% off, mostly too low, and misses). Without Au and Ag r²SCAN+rVV10's error is 32%, which would miss. The 31 on bare oxides and graphite were 18% off, which passes (rev-vdW-DF2 was 29% off, and misses). The 20 prefactors of desorption were 1.5 decades off, mostly too high, which only just passes, but is no better than guessing one value for all. The 16 free-energy barriers to a first reaction on metals were 26% off, mostly too low, which misses (rev-vdW-DF2 was 26% off, mostly too low, and misses). The 14 free-energy barriers to a layer's decomposition on metals were 51% off, mostly too high, which misses, and is no better than guessing one value for all (rev-vdW-DF2 was 50% off, and misses). The worst was four times too high, in a perfect layer that left its fragments no free site, and 3 more layers gave no value. The 10 chances that a precursor reacts at a collision were 4.2 decades off, too high in 8, which misses, and is no better than guessing one value for all (rev-vdW-DF2 was 4.0 decades off, too high in 8, and misses). About half of those references are our estimates from the dose that saturates a face, whereas the calculation is for its best site. The 12 chances that H₂ or CH₄ reacts at a collision with a metal were 1.6 decades off, too high in 12, which passes (rev-vdW-DF2 was 1.0 decades off, too high in 10, and passes). The 43 full layers' densities were 27% off, which misses. On metals the outcome was right for 42 of 43 molecules that react on heating, and 18 of 27 that leave whole, which misses. Another 5 of its slowest cases hadn't ended. No rate was checked for a precursor of Mo, Ru or Hf, on a native oxide, or for any precursor on a layer.", "In r²SCAN+rVV10, 39 bound states moved by 0.02 eV on average (1% of the binding), and by 0.2 eV at most. The tops of 34 fastest reactions moved by 0.11 eV (11% of the barrier): four were lower by 0.1 to 0.5 eV, and three were higher, the worst by 0.8 and 1.2 eV. Once a slower reaction's top fell by 0.5 eV, which made it the fastest. Both searches share their potentials and their rules for sites, so they can miss the same path.", "Outside the rates, energies are electronic ones, extrapolated to no smearing, with no zero-point, thermal or entropy terms and no spin–orbit coupling. They hold for this slab and coverage, and the slab's size wasn't varied for this case.", "The face is one ideal slab, without steps, defects or impurities other than any that its description names, and it carries one such molecule in each cell.", "These are calculated steps on ideal slabs, and no forecast of whether or where a film grows, even where the methods agree. A rule that we built on such steps called 22 of 50 published cases of selective deposition rightly (44%), where always saying “no selectivity” gets 25."], "doubts": ["Some of these results are doubtful; see the notes after them."], "binding": {"value": {"quantity": "adsorption energy, which is negative where it binds. With its sign turned it's the barrier to desorption, if none lies in the way of adsorption", "eV": {"r²SCAN+rVV10": -0.82, "optB88-vdW": -0.86, "rev-vdW-DF2": -0.64, "RPBE": 0.57}, "agreement": "The slab's 3 methods with dispersion agree on the sign, and span 0.22 eV, or 27% of r²SCAN+rVV10's value. RPBE, without dispersion, has the opposite sign to r²SCAN+rVV10."}, "relaxed_poses_above_the_lowest_in_r²SCAN+rVV10_eV": "0.00, 0.00, 0.00, 0.00, 0.02, 0.03. These are the relaxations' own energies, before any search for a lower magnetic state.", "held_by": "no bond or hydrogen bond, going by distances", "shortest_distances_Å": {"its H to the face's Cu": 2.3}, "states": {"the surface alone": {"bonded_neighbours_Å": {"Cu52": "9 Cu at 2.50 to 2.52", "Cu54": "9 Cu at 2.50 to 2.52"}, "bader_charges_e": {"Cu52": -0.03, "Cu54": -0.03}, "work_function_eV": 4.93, "d_band_centres_from_the_fermi_level_eV": {"Cu52": -2.64, "Cu54": -2.64}, "dipole_e_Å": 0.0}, "the free molecule": {"bonded_neighbours_Å": {"Si65": "N82 1.73, C70 1.87, C74 1.87, C66 1.87", "H69": "C66 1.09", "H86": "C80 1.09"}, "bader_charges_e": {"Si65": 3.02, "H69": 0.0, "H86": 0.0}, "homo_lumo_gap_eV": {"r²SCAN+rVV10": 5.46}}, "the bound molecule": {"bonded_neighbours_Å": {"Cu52": "9 Cu at 2.50 to 2.52", "Cu54": "9 Cu at 2.50 to 2.52", "Si65": "N82 1.73, C74 1.87, C70 1.87, C66 1.87", "H69": "C66 1.10", "H86": "C80 1.10"}, "bader_charges_e": {"Cu52": -0.01, "Cu54": -0.01, "Si65": 3.02, "H69": -0.02, "H86": -0.02, "sum over the atoms from the gas": -0.06}, "work_function_eV": 4.44, "dipole_e_Å": 0.25}}, "vibrations": {"method": "r²SCAN+rVV10, harmonic, with imaginary wavenumbers written as negative", "moving_atoms": "C6H19NSi2", "zero_point_energy_less_the_reactants_eV": -0.06, "wavenumbers_per_cm": [3469, 3113, 3107, 3099, 3095, 3094, 3093, 3089, 3087, 3048, 3046, 3042, 3040, 3020, 3018, 2945, 2938, 2930, 2920, 1463, 1457, 1445, 1443, 1440, 1435, 1426, 1423, 1419, 1415, 1408, 1402, 1273, 1264, 1254, 1251, 1242, 1239, 1183, 938, 883, 850, 836, 831, 823, 817, 784, 749, 746, 738, 690, 683, 677, 672, 667, 646, 644, 616, 561, 345, 331, 287, 242, 233, 228, 216, 206, 191, 177, 169, 157, 147, 142, 133, 120, 113, 106, 52, 46, 42, 39, 24, 19, 7, 5]}, "positions_Å": "Cu52 1.25 3.64 12.14; Cu54 1.25 8.00 12.14; Si65 -0.22 7.48 16.24; C66 1.45 7.96 15.53; H67 1.73 8.99 15.79; H68 2.25 7.29 15.85; H69 1.41 7.90 14.43; C70 -1.52 8.67 15.61; H71 -1.22 9.71 15.76; H72 -2.48 8.51 16.09; H73 -1.67 8.54 14.52; C74 -0.11 7.61 18.10; H75 0.73 7.04 18.51; H76 -1.02 7.26 18.59; H77 0.05 8.66 18.38; C78 -1.50 3.10 15.57; Si79 -0.23 4.29 16.24; C80 1.46 3.82 15.57; C81 -0.16 4.14 18.11; N82 -0.70 5.88 15.76; H83 -1.63 3.23 14.49; H84 -2.48 3.25 16.03; H85 -1.21 2.06 15.73; H86 1.46 3.90 14.47; H87 2.25 4.48 15.94; H88 1.74 2.79 15.82; H89 0.00 3.10 18.38; H90 -1.10 4.47 18.56; H91 0.65 4.73 18.54; H92 -1.26 5.88 14.91"}, "reactions": [{"sort": "scission of one of its C–H bonds", "equation": "SiMe₃(NHSiMe₃) → C₆H₁₈NSi₂* + H*, by C–H scission", "reacting_bonds": {"where_the_path's_search_began": "at a C bonded to three H and one Si, with the molecule's H brought to a Cu atom bonded to nine Cu, and its C to a Cu atom bonded to nine Cu", "bonds_to_break": ["C66–H67"], "pairs_that_the_search_drew_together": ["H67–Cu60", "C66–Cu59"]}, "outcome": "One saddle was found on the path.", "doubts": ["Some of these results are doubtful; see the notes after them."], "values": [{"quantity": "barrier, from the bound molecule to the highest saddle", "eV": {"r²SCAN+rVV10": 1.28, "optB88-vdW": 1.48, "rev-vdW-DF2": 1.38, "RPBE": 1.76}, "agreement": "The slab's 3 methods with dispersion span 0.20 eV, or 16% of r²SCAN+rVV10's value."}, {"quantity": "energy of the highest saddle, from the reactants apart", "eV": {"r²SCAN+rVV10": 0.46, "optB88-vdW": 0.63, "rev-vdW-DF2": 0.75, "RPBE": 2.33}, "agreement": "The slab's 3 methods with dispersion agree on the sign, and span 0.29 eV, or 63% of r²SCAN+rVV10's value. RPBE, without dispersion, has the same sign as r²SCAN+rVV10."}, {"quantity": "reaction energy with all the products on the surface, from the reactants apart", "eV": {"r²SCAN+rVV10": -0.51, "optB88-vdW": -0.12, "rev-vdW-DF2": -0.04, "RPBE": 1.64}, "agreement": "The slab's 3 methods with dispersion agree on the sign, and span 0.47 eV, or 92% of r²SCAN+rVV10's value. RPBE, without dispersion, has the opposite sign to r²SCAN+rVV10."}], "states": [{"state": "the path's start", "is": "a minimum", "energy_eV": -0.81, "lengths_Å": {"C66–H67": 1.1, "H67–Cu60": 3.26, "C66–Cu59": 3.28}, "bonded_neighbours_Å": {"Cu59": "9 Cu at 2.50 to 2.53", "Cu60": "9 Cu at 2.50 to 2.53", "C66": "H69 1.09, H68 1.09, H67 1.10, Si65 1.88", "H67": "C66 1.10"}, "bader_charges_e": {"Cu59": 0.0, "Cu60": -0.03, "C66": -0.73, "H67": -0.03, "sum over the atoms from the gas": -0.05}, "work_function_eV": 4.45, "dipole_e_Å": 0.24}, {"state": "the saddle", "is": "a saddle", "energy_eV": 0.46, "lengths_Å": {"C66–H67": 1.76, "H67–Cu60": 1.85, "C66–Cu59": 2.13}, "imaginary_wavenumber_per_cm": 912, "bonded_neighbours_Å": {"Cu59": "H67 1.61, C66 2.13, 9 Cu at 2.53 to 2.63", "Cu60": "H67 1.85, 9 Cu at 2.50 to 2.56", "C66": "H68 1.10, H69 1.10, Si65 1.88, Cu59 2.13", "H67": "Cu59 1.61, Cu64 1.84, Cu60 1.85"}, "bader_charges_e": {"Cu59": 0.18, "Cu60": 0.04, "C66": -0.91, "H67": -0.12, "sum over the atoms from the gas": -0.27}, "work_function_eV": 4.15, "dipole_e_Å": 0.38, "other_bonds_since_the_reactants": "Cu64–H67 formed"}, {"state": "the path's end", "is": "a minimum", "energy_eV": -0.51, "lengths_Å": {"C66–H67": 3.15, "H67–Cu60": 1.68, "C66–Cu59": 2.13}, "bonded_neighbours_Å": {"Cu59": "H67 1.74, C66 2.13, 9 Cu at 2.49 to 2.65", "Cu60": "H67 1.68, 9 Cu at 2.49 to 2.57", "C66": "H68 1.12, H69 1.12, Si65 1.90, Cu59 2.13, Cu54 2.23, Cu58 2.24", "H67": "Cu60 1.68, Cu64 1.70, Cu59 1.74"}, "bader_charges_e": {"Cu59": 0.24, "Cu60": 0.06, "C66": -1.06, "H67": -0.31, "sum over the atoms from the gas": -0.68}, "work_function_eV": 4.21, "dipole_e_Å": 0.36, "other_bonds_since_the_reactants": "Cu54–C66, Cu58–C66, Cu59–H67 and Cu64–H67 formed"}], "vibrations_at_its_top": {"method": "r²SCAN+rVV10, harmonic, with imaginary wavenumbers written as negative", "moving_atoms": "C6H19CuNSi2", "zero_point_energy_less_the_reactants_eV": -0.21, "wavenumbers_per_cm": [3462, 3114, 3106, 3096, 3093, 3089, 3086, 3085, 3063, 3059, 3047, 3045, 3017, 3016, 2987, 2985, 2957, 2942, 1464, 1458, 1447, 1444, 1438, 1435, 1430, 1426, 1419, 1413, 1359, 1333, 1270, 1267, 1261, 1255, 1250, 1178, 938, 931, 881, 857, 840, 837, 824, 802, 786, 753, 748, 739, 698, 690, 683, 675, 674, 651, 630, 621, 567, 529, 375, 348, 338, 302, 259, 238, 234, 227, 206, 193, 188, 178, 174, 163, 161, 158, 154, 141, 130, 116, 103, 88, 61, 56, 41, 28, 18, 14, -915]}, "positions_Å": {"the saddle": "Cu59 7.54 1.44 12.30; Cu60 6.29 3.66 12.14; Cu64 8.80 3.66 12.14; Si65 6.66 2.45 15.65; C66 7.76 1.57 14.41; H67 7.55 2.80 13.18; H68 8.82 1.77 14.60; H69 7.60 0.48 14.47; C70 6.96 4.29 15.58; H71 6.43 4.76 14.75; H72 8.02 4.52 15.44; H73 6.62 4.77 16.50; C74 7.19 1.78 17.31; H75 7.03 0.70 17.39; H76 6.66 2.27 18.13; H77 8.26 1.96 17.45; C78 2.14 1.50 15.55; Si79 3.85 1.02 16.14; C80 4.23 -0.75 15.67; C81 3.88 1.16 18.00; N82 4.98 2.12 15.39; H83 1.89 2.53 15.82; H84 1.39 0.84 15.98; H85 2.06 1.41 14.46; H86 4.08 -0.90 14.59; H87 5.26 -1.02 15.90; H88 3.57 -1.45 16.19; H89 3.04 0.59 18.42; H90 3.76 2.19 18.33; H91 4.79 0.76 18.45; H92 4.54 2.75 14.72", "the path's end": "Cu54 6.28 -0.72 12.17; Cu58 8.81 -0.71 12.18; Cu59 7.54 1.42 12.34; Cu60 6.28 3.65 12.15; Cu64 8.80 3.65 12.16; Si65 7.38 1.10 15.40; C66 7.53 -0.03 13.89; H67 7.52 3.01 13.07; H68 8.43 -0.65 14.14; H69 6.68 -0.73 14.10; C70 8.88 2.20 15.57; H71 8.83 3.11 14.98; H72 9.79 1.66 15.26; H73 9.01 2.48 16.62; C74 7.37 -0.06 16.87; H75 6.53 -0.76 16.86; H76 7.33 0.50 17.81; H77 8.29 -0.65 16.88; C78 3.22 3.07 15.63; Si79 4.36 1.70 16.17; C80 3.64 0.05 15.67; C81 4.53 1.74 18.04; N82 5.89 1.98 15.39; H83 3.63 4.06 15.86; H84 2.24 3.00 16.12; H85 3.04 3.03 14.55; H86 3.42 0.04 14.60; H87 4.31 -0.79 15.87; H88 2.70 -0.15 16.20; H89 3.54 1.72 18.50; H90 5.03 2.64 18.37; H91 5.08 0.88 18.42; H92 5.89 2.79 14.78"}, "notes_on_the_results": {"doubts": ["In the saddle the molecule comes within 2.9 Å of its periodic image, so the values are those of a crowded layer."]}}, {"sort": "scission of its Si–NHSiMe₃ bond", "equation": "SiMe₃(NHSiMe₃) → SiMe₃* + NHSiMe₃*", "reacting_bonds": {"where_the_path's_search_began": "with the molecule's Si brought to a Cu atom bonded to nine Cu, and its N to a Cu atom bonded to nine Cu", "bonds_to_break": ["Si65–N82"], "pairs_that_the_search_drew_together": ["Si65–Cu60", "N82–Cu59"]}, "outcome": "One saddle was found on the path.", "doubts": ["Some of these results are doubtful; see the notes after them."], "values": [{"quantity": "barrier, from the bound molecule to the highest saddle", "eV": {"r²SCAN+rVV10": 1.54, "optB88-vdW": 1.8, "rev-vdW-DF2": 1.68, "RPBE": 2.58}, "agreement": "The slab's 3 methods with dispersion span 0.26 eV, or 17% of r²SCAN+rVV10's value."}, {"quantity": "energy of the highest saddle, from the reactants apart", "eV": {"r²SCAN+rVV10": 0.72, "optB88-vdW": 0.94, "rev-vdW-DF2": 1.05, "RPBE": 3.15}, "agreement": "The slab's 3 methods with dispersion agree on the sign, and span 0.33 eV, or 46% of r²SCAN+rVV10's value. RPBE, without dispersion, has the same sign as r²SCAN+rVV10."}, {"quantity": "reaction energy with all the products on the surface, from the reactants apart", "eV": {"r²SCAN+rVV10": -0.6, "optB88-vdW": -0.31, "rev-vdW-DF2": -0.17, "RPBE": 1.84}, "agreement": "The slab's 3 methods with dispersion agree on the sign, and span 0.43 eV, or 72% of r²SCAN+rVV10's value. RPBE, without dispersion, has the opposite sign to r²SCAN+rVV10."}], "states": [{"state": "the saddle", "is": "a saddle", "energy_eV": 0.72, "lengths_Å": {"Si65–N82": 2.09, "Si65–Cu60": 2.9, "N82–Cu59": 2.04}, "imaginary_wavenumber_per_cm": 94, "bonded_neighbours_Å": {"Cu59": "N82 2.04, 9 Cu at 2.54 to 2.62", "Cu60": "9 Cu at 2.48 to 2.54", "Si65": "C66 1.90, C70 1.91, C74 1.98, N82 2.09, Cu64 2.62", "N82": "H92 1.03, Si79 1.79, Si65 2.09, Cu59 2.04"}, "bader_charges_e": {"Cu59": 0.19, "Cu60": -0.01, "Si65": 2.47, "N82": -1.71, "sum over the atoms from the gas": -0.27}, "work_function_eV": 4.01, "dipole_e_Å": 0.45, "other_bonds_since_the_reactants": "Cu64–Si65 formed"}, {"state": "the path's end", "is": "a minimum", "energy_eV": -0.6, "lengths_Å": {"Si65–N82": 4.4, "Si65–Cu60": 2.74, "N82–Cu59": 2.01}, "bonded_neighbours_Å": {"Cu59": "N82 2.01, 9 Cu at 2.52 to 2.63", "Cu60": "9 Cu at 2.47 to 2.55, Si65 2.74", "Si65": "C66 1.89, C70 1.90, C74 1.90, Cu61 2.46, Cu64 2.69, Cu60 2.74", "N82": "H92 1.02, Si79 1.76, Cu58 1.99, Cu59 2.01"}, "bader_charges_e": {"Cu59": 0.21, "Cu60": 0.03, "Si65": 2.15, "N82": -1.59, "sum over the atoms from the gas": -0.48}, "work_function_eV": 4.0, "dipole_e_Å": 0.47, "other_bonds_since_the_reactants": "Cu58–N82, Cu61–Si65 and Cu64–Si65 formed"}], "notes_on_the_results": {"doubts": ["In the saddle the molecule comes within 2.8 Å of its periodic image, so the values are those of a crowded layer."]}}, {"sort": "scission of its N–H bond", "equation": "SiMe₃(NHSiMe₃) → hmds* + H*, by N–H scission", "reacting_bonds": {"where_the_path's_search_began": "with the molecule's H brought to a Cu atom bonded to nine Cu, and its N to a Cu atom bonded to nine Cu", "bonds_to_break": ["N82–H92"], "pairs_that_the_search_drew_together": ["H92–Cu61", "N82–Cu49"]}, "outcome": "One saddle was found on the path. The product has a lower form, which a learned potential found and DFT relaxed, and the way to it wasn't calculated. The reaction energy is that form's.", "doubts": ["Some of these results are doubtful; see the notes after them."], "values": [{"quantity": "barrier, from the bound molecule to the highest saddle", "eV": {"r²SCAN+rVV10": 1.72, "optB88-vdW": 1.94, "rev-vdW-DF2": 1.85, "RPBE": 2.5}, "agreement": "The slab's 3 methods with dispersion span 0.22 eV, or 13% of r²SCAN+rVV10's value."}, {"quantity": "energy of the highest saddle, from the reactants apart", "eV": {"r²SCAN+rVV10": 0.9, "optB88-vdW": 1.08, "rev-vdW-DF2": 1.21, "RPBE": 3.07}, "agreement": "The slab's 3 methods with dispersion agree on the sign, and span 0.31 eV, or 34% of r²SCAN+rVV10's value. RPBE, without dispersion, has the same sign as r²SCAN+rVV10."}, {"quantity": "reaction energy with all the products on the surface, from the reactants apart", "eV": {"r²SCAN+rVV10": 0.11, "optB88-vdW": 0.45, "rev-vdW-DF2": 0.58, "RPBE": 2.66}, "agreement": "The slab's 3 methods with dispersion agree on the sign, and span 0.47 eV, or 427% of r²SCAN+rVV10's value. RPBE, without dispersion, has the same sign as r²SCAN+rVV10."}], "states": [{"state": "the saddle", "is": "a saddle", "energy_eV": 0.9, "lengths_Å": {"N82–H92": 1.66, "H92–Cu61": 1.81, "N82–Cu49": 2.1}, "imaginary_wavenumber_per_cm": 1051, "bonded_neighbours_Å": {"Cu49": "H92 1.78, N82 2.10, 9 Cu at 2.53 to 2.78", "Cu61": "H92 1.81, 9 Cu at 2.45 to 2.57", "N82": "Si79 1.75, Si65 1.75, Cu49 2.10", "H92": "Cu49 1.78, Cu61 1.81"}, "bader_charges_e": {"Cu49": 0.25, "Cu61": 0.03, "N82": -1.99, "H92": -0.03, "sum over the atoms from the gas": -0.47}, "work_function_eV": 4.18, "dipole_e_Å": 0.37}, {"state": "the settled product", "bonded_neighbours_Å": {"Cu49": "H92 1.75, N82 2.15, 8 Cu at 2.49 to 2.81", "Cu61": "H92 1.69, 9 Cu at 2.49 to 2.57", "N82": "Si65 1.77, Si79 1.77, Cu53 2.06, Cu49 2.15", "H92": "Cu61 1.69, Cu64 1.72, Cu49 1.75"}, "bader_charges_e": {"Cu49": 0.3, "Cu61": 0.08, "N82": -2.06, "H92": -0.31}, "work_function_eV": 4.07, "dipole_e_Å": 0.43}], "notes_on_the_results": {"doubts": ["In the saddle the molecule comes within 2.7 Å of its periodic image, so the values are those of a crowded layer."]}}], "rates": {"about": "Rates are by transition-state theory, from each named method's energies on r²SCAN+rVV10's structures, with a value for each temperature. The spread is the range of the methods' logarithms. rev-vdW-DF2 and optB88-vdW are close kin, so their agreement shows little. Gases are ideal, with their translation, rigid rotation, symmetry number and spin. Calculated vibrations are r²SCAN+rVV10's harmonic ones, of the whole molecule and of the surface's light atoms that it engages. A small imaginary one counts as real, and any under 50 cm⁻¹ is raised to that. Estimated vibrations come from a rule of ours, which turns a gas's rigid motions into soft vibrations and is fitted to calculated ones, so their prefactors are only typical ones. On 919 calculated states, most of them outside that fit, it misses the free energy's thermal part by 12% on average (about 13-fold in a rate at 280 °C), and by far more with bulky ligands, so it's shifted to match a like calculated state where there is one. Every site is taken to cover 0.2 nm², to match the calculated one, to ignore its neighbours and to trap each molecule that strikes it while it's empty. Desorption follows from that by detailed balance. “At once” marks a constant over kT/h, about 10¹³ s⁻¹, where this theory fails and no spread is given. A reaction's rate is how fast an unreacted site is converted for good, if that were its only reaction. A product can fall back until its by-product leaves, or until a further step uses it up, which is assumed to take a second. Only the time that a site spends unreacted is counted, so a rate can exceed that step's. An H atom that splits off an arriving molecule on a metal is assumed not to return. The rate includes the wait for a molecule, so it can't exceed the collisions, and methods that all reach that limit may still differ on the barrier. Tunnelling, other conformers and a weakly bound molecule's free gliding are left out, so the spread isn't the whole error. These are single steps on an ideal face, and not rates of growth.", "celsius": [150, 250, 350, 450], "gas_pressure_Pa": 10, "log10_collisions_with_a_site_per_second": [4.3, 4.3, 4.2, 4.2], "the_whole_molecule": {"vibrations": "calculated", "entropy_of_adsorption_J_per_mol_K_at_250_C_and_1_bar": -157, "desorption": {"log10_prefactor_per_second_at_250_C": 16.3, "arrhenius_activation_energy_eV_at_250_C": {"r²SCAN+rVV10": 0.77, "rev-vdW-DF2": 0.59, "optB88-vdW": 0.81}, "log10_rate_constant_per_second": {"r²SCAN+rVV10": [7.1, 8.9, 10.0, 10.9], "rev-vdW-DF2": [9.2, 10.6, 11.5, 12.1], "optB88-vdW": [6.6, 8.5, 9.7, 10.6], "spread": [2.6, 2.1, 1.8, 1.5]}}, "log10_share_of_sites_taken_if_it_did_not_react": {"r²SCAN+rVV10": [-2.8, -4.6, -5.8, -6.7], "rev-vdW-DF2": [-4.9, -6.3, -7.3, -7.9], "optB88-vdW": [-2.3, -4.2, -5.5, -6.4], "spread": [2.6, 2.1, 1.8, 1.5]}}, "reactions": [{"equation": "SiMe₃(NHSiMe₃) → C₆H₁₈NSi₂* + H*, by C–H scission", "note": "By r²SCAN+rVV10 at 150 °C its H could return within a second, so its rate holds only if that H is carried off.", "vibrations": "calculated", "over_its_transition_state_from_the_bound_molecule": {"log10_prefactor_per_second_at_250_C": 11.5, "arrhenius_activation_energy_eV_at_250_C": {"r²SCAN+rVV10": 1.13, "rev-vdW-DF2": 1.24, "optB88-vdW": 1.34}, "log10_rate_constant_per_second": {"r²SCAN+rVV10": [-2.0, 0.6, 2.3, 3.6], "rev-vdW-DF2": [-3.3, -0.5, 1.5, 2.9], "optB88-vdW": [-4.5, -1.4, 0.7, 2.2], "spread": [2.5, 2.0, 1.6, 1.4]}}, "log10_reverse_rate_constant_per_second": {"r²SCAN+rVV10": [2.4, 4.6, 6.1, 7.2], "rev-vdW-DF2": [4.7, 6.4, 7.6, 8.5], "optB88-vdW": [5.1, 6.8, 7.9, 8.8], "spread": [2.7, 2.2, 1.8, 1.6]}, "log10_chance_that_a_colliding_molecule_reacts_before_it_leaves": {"r²SCAN+rVV10": [-9.1, -8.3, -7.7, -7.2], "rev-vdW-DF2": [-12.5, -11.1, -10.0, -9.2], "optB88-vdW": [-11.1, -9.9, -9.0, -8.4], "spread": [3.4, 2.8, 2.3, 2.0]}, "log10_rate_per_site_per_second_if_it_were_the_only_reaction": {"r²SCAN+rVV10": [-4.8, -4.0, -3.5, -3.1], "rev-vdW-DF2": [-8.2, -6.8, -5.8, -5.1], "optB88-vdW": [-6.8, -5.6, -4.8, -4.2], "spread": [3.4, 2.8, 2.3, 2.0]}}, {"equation": "SiMe₃(NHSiMe₃) → SiMe₃* + NHSiMe₃*", "note": "By r²SCAN+rVV10 at 350 °C its product mostly falls back, so its rate rests on the assumed further step, and would be higher if that is quicker, as when its parts move apart on the metal or one of them desorbs.", "vibrations": "calculated and estimated", "over_its_transition_state_from_the_bound_molecule": {"log10_prefactor_per_second_at_250_C": 10.0, "log10_rate_constant_per_second": {"r²SCAN+rVV10": [-8.2, -4.7, -2.3, -0.6], "rev-vdW-DF2": [-9.9, -6.1, -3.5, -1.7], "optB88-vdW": [-11.3, -7.2, -4.4, -2.4], "spread": [3.1, 2.5, 2.1, 1.8]}}, "log10_rate_per_site_per_second_if_it_were_the_only_reaction": {"r²SCAN+rVV10": [-10.9, -9.3, -9.3, -9.9], "rev-vdW-DF2": [-14.8, -12.7, -12.7, -12.9], "optB88-vdW": [-13.6, -11.6, -11.6, -12.0], "spread": [3.9, 3.4, 3.4, 3.0]}}, {"equation": "SiMe₃(NHSiMe₃) → hmds* + H*, by N–H scission", "note": "By r²SCAN+rVV10 at 150 °C its H could return within a second, so its rate holds only if that H is carried off.", "vibrations": "calculated and estimated", "over_its_transition_state_from_the_bound_molecule": {"log10_prefactor_per_second_at_250_C": 11.5, "log10_rate_constant_per_second": {"r²SCAN+rVV10": [-7.3, -3.7, -1.2, 0.5], "rev-vdW-DF2": [-8.8, -4.9, -2.3, -0.4], "optB88-vdW": [-9.9, -5.8, -3.0, -1.0], "spread": [2.6, 2.1, 1.8, 1.5]}}, "log10_rate_per_site_per_second_if_it_were_the_only_reaction": {"r²SCAN+rVV10": [-10.1, -8.3, -7.1, -6.1], "rev-vdW-DF2": [-13.7, -11.3, -9.6, -8.3], "optB88-vdW": [-12.2, -10.0, -8.5, -7.4], "spread": [3.6, 3.0, 2.5, 2.2]}}]}, "notes_on_the_results": {"doubts": ["The bound molecule comes within 2.8 Å of its periodic image, so its energy includes that contact."]}, "run_times": ["placing of the adsorbate's starts, by geometry alone: 6 s on 4 vCPUs (AMD EPYC).", "relaxations with a learned potential, and not DFT, 2 runs (92 atoms): 1 to 39 s each on one shared H100.", "anneals by molecular dynamics, and relaxations with a learned potential, and not DFT, 4 runs (92 atoms): 30 to 69 s each on one shared H100.", "search for poses with the learned potential PET-MAD-S 1.6.0 and D3 (92 atoms): 1,672 s on 16 vCPUs (AMD EPYC).", "r²SCAN+rVV10 relaxation, with the learned potential PET-MAD choosing the steps, 10 runs (64 to 92 atoms): 88 to 466 s each on 16 vCPUs (AMD EPYC).", "r²SCAN+rVV10 single point, with a search for lower electronic states, 14 runs (64 to 92 atoms): 512 to 918 s each on 16 vCPUs (AMD EPYC, Intel Xeon).", "r²SCAN+rVV10 relaxation of a molecule in the DFT code, with the learned potential PET-MAD choosing the steps (28 atoms): 35 s on 8 vCPUs (AMD EPYC).", "r²SCAN+rVV10 single point of a molecule in the DFT code, with a search for lower electronic states (28 atoms): 40 s on 8 vCPUs (AMD EPYC).", "search for the step's paths with the learned potential PET-MAD and D3(BJ), 3 runs (92 atoms): 1,152 to 2,556 s each on 16 vCPUs (AMD EPYC, Intel Xeon).", "r²SCAN+rVV10 search for saddles and their ends in the DFT code, with the learned potential PET-MAD choosing the steps, 3 runs (92 atoms): 3,261 to 4,004 s each on 16 vCPUs (AMD EPYC).", "rev-vdW-DF2 single point of a molecule in the DFT code, with a search for lower electronic states (28 atoms): 45 s on 8 vCPUs (AMD EPYC).", "optB88-vdW single point of a molecule in the DFT code, with a search for lower electronic states (28 atoms): 39 s on 8 vCPUs (AMD EPYC).", "RPBE single point of a molecule in the DFT code, with a search for lower electronic states (28 atoms): 19 s on 8 vCPUs (AMD EPYC).", "rev-vdW-DF2 single point, with a search for lower electronic states, 3 runs (64 to 92 atoms): 217 to 349 s each on 16 vCPUs (AMD EPYC).", "optB88-vdW single point, with a search for lower electronic states, 3 runs (64 to 92 atoms): 224 to 365 s each on 16 vCPUs (AMD EPYC).", "RPBE single point, with a search for lower electronic states, 3 runs (64 to 92 atoms): 202 to 329 s each on 16 vCPUs (AMD EPYC).", "rev-vdW-DF2 single points on 3 structures in the DFT code, with a search for lower electronic states, 3 runs (92 atoms): 894 to 1,360 s each on 16 vCPUs (AMD EPYC, Intel Xeon).", "optB88-vdW single points on 3 structures in the DFT code, with a search for lower electronic states, 3 runs (92 atoms): 888 to 1,026 s each on 16 vCPUs (AMD EPYC).", "RPBE single points on 3 structures in the DFT code, with a search for lower electronic states, 3 runs (92 atoms): 917 to 1,357 s each on 16 vCPUs (AMD EPYC, Intel Xeon).", "r²SCAN+rVV10 force constants by finite differences in the DFT code, 10 runs (64 to 92 atoms): 240 to 5,170 s each on 16 vCPUs (AMD EPYC, Intel Xeon).", "r²SCAN+rVV10 force constants by finite differences in the DFT code (28 atoms): 1,255 s on 8 vCPUs (AMD EPYC)."]}